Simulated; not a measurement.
{"material": "amorphous SiO₂/largely crystalline HfO₂ with an oxide layer of 75% Sm and 25% Rb", "family": "dipole layers between amorphous silica and largely crystalline hafnia", "design": {"dopant": "Rb", "codopant": "Sm", "share": 75}, "added_cations_1e14_per_cm2": {"Rb": 1.81, "Sm": 5.44}, "method": "Learned potentials made this structure. NEP89 quenched the two films, and PET-MAD relaxed them, and then, with every mass set to 25 u, melted the middle of the stack at 5000 K, held it at 3200 K for 4.5 ps, cooled it to 1400 K in 9 ps and then to 100 K, and relaxed it. r²SCAN in our DFT code at 500 eV (PAW, Γ point, dipole correction) then relaxed it for up to 12 steps, towards 0.12 eV/Å. Atoms tagged 0 stayed where the potentials put them, and those tagged 2 moved as one body. The undoped stacks' and crystalline oxides' values were calculated beforehand in our DFT code, with the same PAW files. A threshold shift is the vacuum step of a blank, which is the same stack with a layer of HfO₂, less this stack's. The learned potential is poor for open 4f shells, so it melted Y in place of Sm, and only the DFT relaxation tells the two apart. There Sm is trivalent, with its 4f electrons held in the core, so their levels are left out of the gap.", "check_against_measurements": "This method missed its check: for six elements, differences between mean shifts were 0.32 V off, where 0.25 was allowed and predicting no change gives 0.44. That supports a large change's direction, and not its size. The other quantities are unchecked. No measured shift was compared for Rb. No measured shift was compared for Sm.", "limits": "There is no silicon channel, gate metal or fixed charge, and the layer was put at the interface by hand. The potentials have no explicit long-range electrostatics. PET-MAD's energies favour large dipoles more than r²SCAN's do, so it probably exaggerates differences between layers. The slab's free faces can set its gap. The melt's height is fixed by an assumed volume for each oxide, which the added thickness mostly repeats.", "note": "This is one small glass. Its step scatters from glass to glass by 0.6 to 1.2 V, depending on the layer, so only the mean of many is a prediction. A state's shares are as our DFT code divides it among the atoms, and another division would give other shares.", "caution": "Some of these results are doubtful; see the notes after them.", "zero_of_the_shifts": "The blank only adds HfO₂ to HfO₂, which should shift nothing, yet its vacuum step lies 0.26 ± 0.05 V from that of the stack with no layer, for an unknown cause. So the zero of these shifts is unsure by about that much, and those from the blank were mostly more negative than the measured ones.", "threshold_shift_of_all_cells_V": {"mean": -0.799, "standard_error": 0.088, "cells": 126, "mean_from_the_stack_with_no_layer": -0.53}, "r2SCAN": {"vacuum_step_hafnia_less_silica_eV": -1.435, "slab_gap_eV": 4.007, "highest_filled_state_shares": {"O": 0.94, "Si": 0.01, "Hf": 0.03, "Sm": 0.02, "Rb": 0.01}, "lowest_empty_state_shares": {"O": 0.39, "Si": 0.0, "Hf": 0.61, "Sm": 0.0, "Rb": 0.0}, "threshold_shift_V": 0.888, "largest_force_left_eV_per_angstrom": 0.557, "dopants": {"Rb": {"effective_coordination_number": 6.32, "oxygen_bond_angstrom": 3.018, "share_of_its_oxygens_on_Si": 0.67, "share_of_its_oxygens_on_Hf": 0.4}, "Sm": {"effective_coordination_number": 5.2, "oxygen_bond_angstrom": 2.307, "share_of_its_oxygens_on_Si": 0.32, "share_of_its_oxygens_on_Hf": 0.72}}, "Si_O_Si_bridges": 45, "oxygens_on_one_Si": 7, "O_O_bonds": 0}, "structure_from_the_learned_potentials": {"cell_angstrom": [10.5, 10.5, 29.0], "elements": "O O Si Si O O O O O Si O O O Si Si Si O O Si O Si O O Si O Si O Si O O O O O O O Si Si O Si O Si Si Si O O O Si Si O Si O O O O Si O O Si O O O O O O Si O O O O O Si O Hf O O O O Hf Hf Hf O O O O O Hf O Hf O Hf O O O O Hf Hf O O Hf O O O Hf Hf Hf O O O O Hf O O Hf O O Hf Hf O O O O O O O O Hf O Hf O O O O Hf O O O Hf Hf O Hf O O Hf O O Sm O Sm Sm O O Sm Sm O Rb O O Rb O O Sm O", "tags": "010111000101001111101011001110110110000000100001010000011011101101010011221212221111212121112222121211121222112221121122122111121112122122211212111111111111111111", "positions_angstrom": [[4.548, 9.423, 6.077], [9.832, 3.512, 9.125], [1.286, 8.733, 8.686], [0.266, 2.297, 9.699], [2.982, 10.469, 13.001], [3.856, 1.587, 10.892], [8.358, 1.677, 8.247], [8.595, 7.397, 7.54], [8.01, 4.345, 7.352], [4.31, 5.549, 9.867], [7.079, 8.586, 5.587], [9.938, 1.014, 10.246], [4.397, 6.359, 8.464], [4.321, 5.8, 6.967], [6.216, 9.488, 13.308], [4.091, 0.992, 12.465], [9.167, 8.961, 9.744], [7.37, 5.905, 12.285], [8.915, 5.992, 11.683], [0.946, 1.65, 8.229], [9.359, 7.474, 9.015], [2.76, 8.645, 7.998], [5.971, 1.548, 9.49], [2.087, 6.024, 11.824], [8.089, 6.135, 5.361], [7.242, 4.876, 6.008], [7.862, 9.538, 13.324], [4.477, 2.284, 9.56], [5.599, 0.24, 12.453], [6.336, 0.711, 5.105], [4.994, 5.664, 13.353], [0.496, 5.739, 11.556], [6.229, 2.314, 7.144], [2.842, 5.9, 10.406], [0.232, 3.931, 13.916], [0.662, 1.818, 6.618], [0.393, 9.435, 6.011], [3.767, 2.085, 8.079], [6.037, 2.273, 5.547], [2.039, 2.406, 6.042], [8.977, 3.139, 7.816], [6.831, 1.205, 8.145], [10.212, 9.96, 10.511], [0.237, 0.528, 5.712], [6.647, 10.227, 7.524], [4.456, 2.57, 5.406], [3.451, 2.866, 6.661], [9.327, 8.839, 13.131], [1.895, 8.942, 5.569], [0.416, 4.153, 12.268], [9.952, 2.892, 6.533], [6.951, 3.549, 5.035], [3.434, 4.455, 6.944], [9.718, 8.455, 5.418], [8.378, 7.651, 5.953], [4.603, 3.916, 9.788], [0.848, 2.975, 11.085], [3.227, 8.516, 6.424], [10.148, 9.79, 12.101], [9.228, 4.38, 11.964], [9.34, 7.333, 12.582], [3.613, 6.975, 6.097], [8.852, 5.498, 18.785], [5.402, 6.241, 10.79], [6.135, 9.835, 6.026], [8.789, 6.399, 10.08], [0.512, 7.299, 8.862], [5.804, 8.088, 12.627], [0.296, 9.447, 7.624], [5.799, 5.492, 6.401], [5.873, 6.497, 12.321], [1.237, 9.568, 10.056], [1.528, 0.093, 22.435], [5.362, 8.847, 21.956], [8.99, 8.616, 18.62], [0.159, 0.097, 23.908], [0.919, 7.08, 20.109], [9.365, 1.842, 23.535], [1.527, 7.093, 22.434], [9.365, 8.841, 23.538], [3.092, 8.296, 15.881], [8.401, 6.442, 15.569], [4.242, 2.822, 18.8], [9.376, 0.175, 20.017], [5.408, 7.096, 23.914], [6.748, 5.412, 16.137], [8.219, 0.092, 23.964], [5.322, 5.304, 19.688], [2.639, 1.843, 22.152], [10.475, 5.216, 19.795], [5.745, 3.889, 15.343], [6.272, 9.408, 18.051], [0.16, 7.096, 23.909], [8.219, 3.593, 23.962], [4.112, 8.842, 23.539], [6.776, 7.093, 22.44], [5.603, 7.005, 16.448], [0.112, 5.349, 21.951], [2.664, 0.013, 18.502], [7.887, 1.843, 22.152], [8.501, 10.228, 16.541], [1.191, 9.134, 18.114], [8.062, 3.606, 18.53], [1.527, 3.593, 22.435], [5.348, 8.974, 19.762], [8.219, 7.092, 23.965], [5.408, 0.095, 23.913], [7.888, 5.344, 22.151], [3.13, 3.596, 16.391], [5.49, 1.744, 19.896], [7.89, 8.842, 22.152], [5.408, 3.595, 23.914], [4.111, 5.342, 23.54], [3.511, 5.464, 18.909], [3.949, 0.364, 16.979], [4.112, 1.842, 23.541], [8.053, 0.078, 18.364], [6.078, 7.084, 20.176], [0.113, 8.847, 21.952], [5.361, 5.348, 21.957], [3.806, 8.541, 18.53], [0.159, 3.594, 23.907], [2.967, 3.594, 23.962], [8.365, 3.97, 16.557], [1.393, 0.074, 20.301], [0.046, 1.828, 19.775], [6.473, 3.604, 20.302], [6.777, 0.092, 22.441], [6.663, 0.062, 20.318], [1.597, 1.783, 18.306], [9.368, 3.472, 20.152], [2.967, 0.093, 23.963], [4.923, 8.87, 16.493], [0.112, 1.848, 21.95], [2.641, 8.843, 22.148], [0.919, 4.96, 17.932], [9.364, 5.343, 23.537], [6.776, 3.593, 22.44], [5.361, 1.848, 21.956], [2.469, 3.689, 18.294], [4.12, 0.216, 19.912], [2.966, 7.093, 23.962], [0.023, 8.977, 19.805], [2.64, 5.343, 22.15], [10.251, 9.009, 14.452], [3.738, 4.179, 14.203], [1.422, 3.622, 20.237], [9.351, 8.244, 16.421], [2.032, 8.852, 14.042], [2.376, 7.308, 12.694], [4.265, 2.277, 13.443], [10.145, 5.064, 15.781], [2.192, 7.137, 17.649], [2.248, 4.574, 12.595], [9.289, 1.578, 14.874], [5.7, 9.615, 14.834], [9.227, 1.899, 18.201], [6.84, 3.056, 11.966], [6.645, 1.814, 18.201], [6.298, 4.78, 18.03], [4.975, 2.313, 16.657], [0.627, 6.947, 16.181]]}, "structure_after_r2SCAN": {"cell_angstrom": [10.5, 10.5, 29.0], "elements": "O O Si Si O O O O O Si O O O Si Si Si O O Si O Si O O Si O Si O Si O O O O O O O Si Si O Si O Si Si Si O O O Si Si O Si O O O O Si O O Si O O O O O O Si O O O O O Si O Hf O O O O Hf Hf Hf O O O O O Hf O Hf O Hf O O O O Hf Hf O O Hf O O O Hf Hf Hf O O O O Hf O O Hf O O Hf Hf O O O O O O O O Hf O Hf O O O O Hf O O O Hf Hf O Hf O O Hf O O Sm O Sm Sm O O Sm Sm O Rb O O Rb O O Sm O", "tags": "010111000101001111101011001110110110000000100001010000011011101101010011221212221111212121112222121211121222112221121122122111121112122122211212111111111111111111", "positions_angstrom": [[4.548, 9.423, 6.077], [9.826, 3.478, 9.13], [1.286, 8.733, 8.686], [0.239, 2.219, 9.639], [2.86, 10.155, 12.75], [3.79, 1.413, 10.764], [8.358, 1.677, 8.247], [8.595, 7.397, 7.54], [8.01, 4.345, 7.352], [4.144, 5.465, 9.813], [7.079, 8.586, 5.587], [9.868, 0.97, 10.224], [4.397, 6.359, 8.464], [4.321, 5.8, 6.967], [6.172, 9.291, 13.185], [4.004, 0.624, 12.221], [9.14, 8.881, 9.749], [7.268, 5.592, 11.815], [8.897, 5.764, 11.476], [0.946, 1.65, 8.229], [9.362, 7.42, 8.987], [2.76, 8.645, 7.998], [5.992, 1.56, 9.497], [1.937, 5.956, 11.47], [8.089, 6.135, 5.361], [7.242, 4.876, 6.008], [7.797, 9.408, 13.149], [4.475, 2.24, 9.539], [5.486, -0.159, 12.139], [6.336, 0.711, 5.105], [5.398, 5.288, 13.619], [0.351, 5.59, 11.389], [6.229, 2.314, 7.144], [2.569, 5.692, 10.01], [0.507, 3.474, 13.648], [0.662, 1.818, 6.618], [0.393, 9.435, 6.011], [3.767, 2.085, 8.079], [6.037, 2.273, 5.547], [2.039, 2.406, 6.042], [8.977, 3.139, 7.816], [6.831, 1.205, 8.145], [10.174, 9.916, 10.484], [0.237, 0.528, 5.712], [6.647, 10.227, 7.524], [4.456, 2.57, 5.406], [3.451, 2.866, 6.661], [9.241, 8.65, 12.957], [1.895, 8.942, 5.569], [0.447, 3.971, 12.091], [9.952, 2.892, 6.533], [6.951, 3.549, 5.035], [3.434, 4.455, 6.944], [9.718, 8.455, 5.418], [8.378, 7.651, 5.953], [4.564, 3.864, 9.794], [0.953, 2.855, 10.944], [3.227, 8.516, 6.424], [10.1, 9.706, 12.068], [9.239, 4.172, 11.936], [9.113, 7.193, 12.309], [3.613, 6.975, 6.097], [9.03, 4.91, 17.942], [4.857, 6.123, 11.092], [6.135, 9.835, 6.026], [8.8, 6.214, 9.881], [0.512, 7.299, 8.862], [5.835, 7.746, 12.854], [0.296, 9.447, 7.624], [5.799, 5.492, 6.401], [5.879, 6.2, 12.366], [1.211, 9.591, 10.034], [1.466, -0.432, 21.938], [5.301, 8.322, 21.459], [8.835, 8.079, 18.267], [0.098, -0.428, 23.411], [0.844, 6.534, 19.6], [9.303, 1.318, 23.038], [1.466, 6.568, 21.937], [9.303, 8.316, 23.041], [3.285, 7.292, 15.379], [8.378, 5.682, 14.834], [4.094, 1.827, 18.096], [9.323, -0.308, 19.524], [5.346, 6.571, 23.417], [6.672, 4.855, 15.47], [8.158, -0.432, 23.467], [5.377, 4.819, 19.207], [2.578, 1.318, 21.654], [10.458, 4.638, 19.264], [5.525, 3.26, 15.101], [6.143, 9.092, 17.57], [0.099, 6.571, 23.412], [8.158, 3.068, 23.465], [4.051, 8.316, 23.042], [6.715, 6.568, 21.943], [6.214, 6.814, 15.973], [0.051, 4.824, 21.454], [2.586, -0.472, 18.09], [7.826, 1.318, 21.655], [8.436, 9.704, 16.105], [1.177, 8.615, 17.719], [7.96, 3.084, 17.915], [1.466, 3.068, 21.938], [5.35, 8.452, 19.288], [8.158, 6.567, 23.468], [5.347, -0.43, 23.416], [7.827, 4.819, 21.654], [2.911, 2.879, 15.884], [5.444, 1.18, 19.371], [7.829, 8.317, 21.655], [5.347, 3.07, 23.417], [4.05, 4.817, 23.043], [3.586, 4.741, 18.434], [3.441, -0.462, 16.301], [4.051, 1.317, 23.044], [7.999, -0.376, 17.888], [6.135, 6.592, 19.724], [0.052, 8.322, 21.455], [5.3, 4.823, 21.46], [3.877, 7.91, 18.02], [0.098, 3.069, 23.41], [2.906, 3.069, 23.465], [8.15, 3.313, 15.936], [1.306, -0.42, 19.848], [-0.044, 1.339, 19.29], [6.337, 3.069, 19.77], [6.716, -0.433, 21.944], [6.632, -0.448, 19.842], [1.443, 1.216, 17.806], [9.241, 3.005, 19.613], [2.906, -0.432, 23.466], [4.897, 8.267, 16.088], [0.051, 1.323, 21.452], [2.58, 8.318, 21.651], [1.025, 4.403, 17.496], [9.302, 4.818, 23.04], [6.714, 3.068, 21.943], [5.3, 1.323, 21.459], [2.51, 3.029, 17.77], [4.082, -0.408, 19.48], [2.905, 6.568, 23.464], [-0.064, 8.461, 19.331], [2.578, 4.818, 21.653], [10.152, 8.606, 14.281], [3.601, 3.817, 13.962], [1.353, 3.064, 19.746], [8.956, 7.54, 16.042], [1.968, 8.505, 13.936], [2.221, 7.277, 12.253], [4.231, 1.799, 13.312], [10.102, 4.463, 15.495], [2.125, 6.54, 17.271], [2.248, 4.592, 12.313], [10.163, 0.929, 14.931], [5.593, 9.652, 14.677], [9.214, 1.419, 17.665], [7.049, 2.573, 12.119], [6.646, 1.306, 17.732], [6.358, 4.476, 17.542], [4.88, 1.29, 15.778], [0.466, 6.493, 15.813]]}, "notes_on_the_results": {"known_limit": "Where our DFT code holds a lanthanide's 4f shell in the core, it uses pslibrary's PAW files with an added f projector. That projector was set by agreement with VASP, so a repeat in VASP isn't wholly independent. "}, "run_times": ["melt and quench of 2 cells with the learned potential PET-MAD, 64 runs (162 atoms): 2,104 to 6,999 s each on 4 vCPUs (AMD EPYC, Intel Xeon).", "r²SCAN relaxation in our DFT code, 127 runs (162 atoms): 196 to 1,359 s each on 16 vCPUs (AMD EPYC, Intel Xeon).", "HSE06 single point in our DFT code, 4 runs (162 atoms): 490 to 1,117 s each on 16 vCPUs (AMD EPYC, Intel Xeon)."]}